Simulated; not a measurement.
{"formula": "BaHfSe3", "space_group": "Cmcm", "property": "effective masses", "method": {"name": "r²SCAN+rVV10 without spin–orbit coupling or phonons, as the bare bands' conductivity masses, averaged over each edge's carriers at 300 K", "program": "The DFT code and BoltzTraP2 26.3.1", "known_error": "In our tests against HSE06 with spin–orbit coupling, r²SCAN's mean masses were 8% off for the electrons of 12 semiconductors and 13% off for the holes of nine, which were mostly too light."}, "notes": ["A carrier's mass is the harmonic mean over directions.", "The distance to the next band is the least at one k-point, among the states within 0.1 eV of the edge.", "Spin–orbit coupling splits a degenerate valence top, and can make the holes' density-of-states mass lighter.", "Values are capped at 50 mₑ. A heavier mass is only rough, and the interpolation's noise can make it far too light.", "Coordinates of k are in the reciprocal axes of the conventional cell."], "caution": "The crystal's structure or ground state is in some doubt; see the notes after the results.", "structure": {"cell": {"a": 5.17, "b": 21.628, "c": 5.225}, "sites": [["Ba", "4c", 0, 0.1603, 0.25], ["Hf", "4c", 0, 0.4277, 0.25], ["Se", "4c", 0, 0.31, 0.25], ["Se", "4c", 0, 0.5588, 0.25], ["Se", "4c", 0, 0.9352, 0.25]], "relaxed_in": "r²SCAN+rVV10", "starting_structure": "a calculated one from the Alexandria database"}, "values": {"electron_mass_mₑ": 0.28, "electron_masses_by_direction_mₑ": {"along a": 0.18, "along c": 0.19, "along b": "over 50"}, "electron_density_of_states_mass_mₑ": 0.75, "effective_density_of_conduction_states_at_300_K_per_cm3": 1.6e+19, "conduction_bottom_at": "zone-boundary point k = (0, 1, 0)", "distance_to_the_next_conduction_band_eV": 0.39, "hole_mass_mₑ": 0.74, "hole_masses_by_direction_mₑ": {"along a": 0.47, "along c": 0.53, "along b": "over 50"}, "hole_density_of_states_mass_mₑ": 2.5, "effective_density_of_valence_states_at_300_K_per_cm3": 9.7e+19, "valence_top_at": "zone-boundary point k = (0.5, 0.5, 0.5)", "distance_to_the_next_valence_band_eV": 0.0}, "ground_state": {"method": "r²SCAN+rVV10", "program": "dft", "energy_above_hull_meV_per_atom": 100, "magnetic_order": "none"}, "notes_on_the_results": {"notes": ["Electrons, whose edge lies at the zone-boundary point k = (0, 1, 0): 0.18 mₑ along a, 0.19 along c and 740 along b, with a harmonic mean of 0.28. Their density-of-states mass, with all bands and valleys, is 0.75 mₑ. At the edge's own wavevector, the next band lies 0.41 eV higher. Among the states within 0.1 eV of the edge, that vertical distance falls to about 0.39 eV.", "Holes, whose edge lies at the zone-boundary point k = (0.5, 0.5, 0.5): 0.47 mₑ along a, 0.53 along c and 270 along b, with a harmonic mean of 0.74. Their density-of-states mass, with all bands and valleys, is 2.46 mₑ. Two bands meet at the edge, to within 5 meV.", "The remaining notes are on the crystal's structure and ground state.", "The crystal lies 100 meV per atom above another structure of this formula, one from our own calculations in space group Pnma.", "At its size, the gap in r²SCAN+rVV10 is typically 20 to 40% too narrow, by our tests, and can be under half the real one."]}, "run_times": {"this_property": ["r²SCAN+rVV10 single point with band energies, 6 runs (10 atoms, 72 k-points): from 21 s (bands at 50 k-points) to 35 s (bands at 320 k-points) on 16 vCPUs (Intel Xeon), summing to 2.9 min.", "r²SCAN+rVV10 single point with band energies (10 atoms, 72 k-points, bands at 1 k-point): 18 s on 4 vCPUs (Intel Xeon).", "BoltzTraP2, band interpolation and Boltzmann transport (10 atoms, 5 bands, 725 irreducible k-points): 22 s on 4 vCPUs (AMD EPYC).", "Together these used 49 vCPU-minutes."]}}